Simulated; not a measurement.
{"title": "Selective deposition: a molecule's loss from a full layer of BuNH₂ [butylamine] on bare TiN(100), by H₂ [hydrogen]", "notation": "A star marks what is bound to the surface. Where an atom or a bond is called the face's, it may be the layer's.", "scope": "Only a few sorts of loss were searched, and “the by-product” is whatever leaves the layer. The co-reactant has to react within the layer. Any that splits elsewhere on the metal and diffuses in is left out. No other isomer of what leaves was searched.", "series": [{"series": "Selective deposition: a molecule's loss from a layer of BuNH₂ [butylamine] on each surface, by H₂ [hydrogen]", "what_changes": "the surface"}, {"series": "Selective deposition: a molecule's loss from a layer of each inhibitor on bare TiN(100), by H₂ [hydrogen]", "what_changes": "the inhibitor"}, {"series": "Selective deposition: a molecule's loss from a layer of BuNH₂ [butylamine] on bare TiN(100), by each co-reactant", "what_changes": "the co-reactant"}], "method": {"slab": "The slab was cut from the bulk crystal, with 4 atomic layers. The lowest 2 are held at the bulk's places. Its pattern was then repeated in a wider cell. It carries a layer of C₄H₁₀N from BuNH₂, held by N–Ti bonds (BuNH₂ → C₄H₁₀N* + ½ H₂), with 10 in the cell, or 5.6 per nm². Learned potentials proposed that packing, and it's full by our own criterion. For each sort of loss up to three molecules were tried, from the half that the potential finds better held (or the nearest pairs, for a disulfide), and the easiest is given. A weaker one may go sooner, and the last ones later. For this record DFT relaxed all but the 80 held atoms of the slab's 310 (Ti₈₀C₄₀H₁₀₀N₉₀), in a periodic cell of 13.36 by 13.36 Å at 90° (1.78 nm²) that is 30 Å high.", "dft": "Plane-wave PAW DFT, with a cutoff of 510 eV (around which the plane waves fade out), a 2×2 mesh of k-points shifted from Γ by 0.5 and 0.5 of a step, Gaussian smearing of 0.2 eV and a dipole correction. Each gas is one molecule in a box, at the same cutoff. Structures were converged on r²SCAN+rVV10's own forces, to 0.03 eV/Å unless a doubt says otherwise, by our optimiser, in which a learned potential only chooses the next point. Each energy is then a single point with a search for lower electronic states, magnetic ones included. The values in optB88-vdW, rev-vdW-DF2 and RPBE are such single points on r²SCAN+rVV10's structures, and not those methods' own minima or saddles. RPBE has no dispersion term, so can put a state that dispersion binds, as it does a large adsorbed molecule, far too high.", "search_for_poses": "The bound state is the lowest unreacted one that the searches for reactions met, so only places near the reacting sites were tried.", "search_for_reactions": "The sorts of reaction were chosen by rule, from the molecule's groups and the face's sites. Each was searched with the potential PET-MAD (PET-MAD-S 1.6, learned from r²SCAN without spin), with D3(BJ) added, from many docked starts at a few sites of each kind, by climbing from half-made bonds and by driving them. DFT followed the likeliest paths of the likeliest sorts, going by their tops and by how firmly their products are held. A product is its own path's, and a lower one may lie at another site. A saddle has a negative curvature in DFT, and was followed down on both sides. No barrier was searched for between the gas, the bound state and a path's own start. A lower path, or another reaction altogether, may exist.", "warnings": "The optimiser's points go through the program's interface for dynamics, which can warn of a trajectory's energy whenever the search jumps to an unrelated structure. A real change of electronic state at a given structure shows against its single point, and is then listed as a doubt.", "states": "All of these are r²SCAN+rVV10's, unless a key names another method. An atom's number is its place in the cell, and a bonded neighbour is any atom within about 1.3 times the sum of the covalent radii, which at a saddle can be a mere contact. Energies count from the surface before the step, with any arriving gas far away. An imaginary wavenumber is from DFT's curvature along a direction that the optimiser's model gave, so its size is a lower limit. Where a molecule has no bound empty level, its LUMO is a state of its box. A d band's centre is taken from 10 eV below the Fermi level to 5 eV above. The dipole is the whole cell's, and is positive where its positive end is on top. Lists of vibrations hold the other atoms still, and so can give a smaller imaginary one. Positions are those of the molecule and the atoms that hold it, with the vacuum along +z."}, "known_errors": ["This method's transition states missed our check against measurements: r²SCAN+rVV10 put 18 of 19, mostly of small molecules on silicon and metals, lower against the gas than experiments do, and was off by 0.38 eV on average (76% of their mean size, or 3.7 decades in a rate at 250 °C), and rev-vdW-DF2 by 0.30 eV (59%). A second check judged r²SCAN+rVV10's mean errors by pass marks that we fixed beforehand. Its measurements are mostly of small molecules, and its desorptions mostly of weakly bound ones, near 200 K. The 55 free-energy barriers to desorption from metals were 22% off, mostly too high, which passes, but is no better than guessing one value for all (rev-vdW-DF2 was 30% off, mostly too low, and misses). Without Au and Ag r²SCAN+rVV10's error is 32%, which would miss. The 31 on bare oxides and graphite were 18% off, which passes (rev-vdW-DF2 was 29% off, and misses). The 20 prefactors of desorption were 1.5 decades off, mostly too high, which only just passes, but is no better than guessing one value for all. The 16 free-energy barriers to a first reaction on metals were 26% off, mostly too low, which misses (rev-vdW-DF2 was 26% off, mostly too low, and misses). The 14 free-energy barriers to a layer's decomposition on metals were 51% off, mostly too high, which misses, and is no better than guessing one value for all (rev-vdW-DF2 was 50% off, and misses). The worst was four times too high, in a perfect layer that left its fragments no free site, and 3 more layers gave no value. The 10 chances that a precursor reacts at a collision were 4.2 decades off, too high in 8, which misses, and is no better than guessing one value for all (rev-vdW-DF2 was 4.0 decades off, too high in 8, and misses). About half of those references are our estimates from the dose that saturates a face, whereas the calculation is for its best site. The 12 chances that H₂ or CH₄ reacts at a collision with a metal were 1.6 decades off, too high in 12, which passes (rev-vdW-DF2 was 1.0 decades off, too high in 10, and passes). The 43 full layers' densities were 27% off, which misses. On metals the outcome was right for 42 of 43 molecules that react on heating, and 18 of 27 that leave whole, which misses. Another 5 of its slowest cases hadn't ended. No rate was checked for a precursor of Mo, Ru or Hf, on a native oxide, or for any precursor on a layer.", "Outside the rates, energies are electronic ones, extrapolated to no smearing, with no zero-point, thermal or entropy terms and no spin–orbit coupling. They hold for this slab and coverage, and the slab's size wasn't varied for this case.", "The layer is one small, perfect patch, and its neighbours' rearranging adds noise to every energy. A molecule beside a gap, a step or an earlier loss may go much sooner. One that has made further bonds to the face or to its neighbours, which this layer leaves out, may go much later.", "These are calculated steps on ideal slabs, and no forecast of whether or where a film grows, even where the methods agree. A rule that we built on such steps called 22 of 50 published cases of selective deposition rightly (44%), where always saying “no selectivity” gets 25."], "binding": {"value": {"quantity": "adsorption energy, which is negative where it binds. With its sign turned it's the barrier to desorption, if none lies in the way of adsorption", "eV": {"r²SCAN+rVV10": -0.1, "optB88-vdW": -0.04, "rev-vdW-DF2": -0.05, "RPBE": 0.23}, "agreement": "The slab's 3 methods with dispersion agree on the sign, and span 0.06 eV, or 60% of r²SCAN+rVV10's value. RPBE, without dispersion, has the opposite sign to r²SCAN+rVV10."}, "held_by": "no bond or hydrogen bond, going by distances", "shortest_distances_Å": {"its H to the face's Ti": 2.14}, "its_most_stretched_bond": "H–H, by 3%", "states": {"the surface alone": {"bonded_neighbours_Å": {"Ti131": "N111 1.98, N154 2.11, N155 2.11, N148 2.12, N149 2.12"}, "bader_charges_e": {"Ti131": 1.84}, "work_function_eV": 2.85, "d_band_centres_from_the_fermi_level_eV": {"Ti131": 0.62}, "dipole_e_Å": -0.39}, "the free molecule": {"bonded_neighbours_Å": {"H311": "H312 0.74", "H312": "H311 0.74"}, "bader_charges_e": {"H311": 0.0, "H312": 0.0}, "homo_lumo_gap_eV": {"r²SCAN+rVV10": 10.91}}, "the bound molecule": {"bonded_neighbours_Å": {"Ti131": "N111 2.02, N148 2.12, N149 2.12, N155 2.13, N154 2.13, H312 2.14, H311 2.14", "H311": "H312 0.77, Ti131 2.14", "H312": "H311 0.77, Ti131 2.14"}, "bader_charges_e": {"Ti131": 1.83, "H311": -0.01, "H312": -0.01, "sum over the atoms from the gas": -0.02}, "work_function_eV": 2.85, "dipole_e_Å": -0.39}}, "vibrations": {"method": "r²SCAN+rVV10, harmonic, with imaginary wavenumbers written as negative", "moving_atoms": "H2", "zero_point_energy_less_the_reactants_eV": 0.15, "wavenumbers_per_cm": [4018, 1067, 662, 452, 393, 279]}, "positions_Å": "N111 8.01 -2.67 10.22; Ti131 8.01 -2.66 12.24; N148 6.01 -1.98 12.31; N149 8.69 -0.66 12.32; N154 7.32 -4.68 12.35; N155 10.02 -3.34 12.34; H311 8.19 -2.99 14.35; H312 7.85 -2.30 14.34"}, "reactions": [{"sort": "the group's replacement by the co-reactant", "equation": "C₄H₁₀N* + H₂ → BuNH₂ + H* (path 1 of 2)", "reacting_bonds": {"where_the_path's_search_began": "at a Ti atom bonded to five N, for the third molecule that was tried", "bonds_to_form": ["H312–N180"], "bonds_to_break": ["H311–H312"], "pairs_that_the_search_drew_together": ["H311–Ti140"], "bonds_free_to_break_or_stay": ["N180–Ti139"]}, "outcome": "One saddle was found on the path.", "values": [{"quantity": "barrier, from the bound molecule to the highest saddle", "eV": {"r²SCAN+rVV10": 0.68, "optB88-vdW": 0.71, "rev-vdW-DF2": 0.65, "RPBE": 0.8}, "agreement": "The slab's 3 methods with dispersion span 0.06 eV, or 9% of r²SCAN+rVV10's value."}, {"quantity": "energy of the highest saddle, from the reactants apart", "eV": {"r²SCAN+rVV10": 0.58, "optB88-vdW": 0.67, "rev-vdW-DF2": 0.6, "RPBE": 1.04}, "agreement": "The slab's 3 methods with dispersion agree on the sign, and span 0.09 eV, or 16% of r²SCAN+rVV10's value. RPBE, without dispersion, has the same sign as r²SCAN+rVV10."}, {"quantity": "reaction energy with all the products on the surface, from the reactants apart", "eV": {"r²SCAN+rVV10": -0.07, "optB88-vdW": 0.05, "rev-vdW-DF2": 0.0, "RPBE": 0.38}, "agreement": "The slab's 3 methods with dispersion disagree on the sign, and span 0.12 eV, about a value near zero. RPBE, without dispersion, has the opposite sign to r²SCAN+rVV10."}, {"quantity": "reaction energy with the by-product in the gas, from the reactants apart", "eV": {"r²SCAN+rVV10": 1.28, "optB88-vdW": 1.44, "rev-vdW-DF2": 1.15, "RPBE": -0.07}, "agreement": "The slab's 3 methods with dispersion agree on the sign, and span 0.29 eV, or 23% of r²SCAN+rVV10's value. RPBE, without dispersion, has the opposite sign to r²SCAN+rVV10."}, {"quantity": "desorption energy of the by-product, which includes the surface's relaxation afterwards, with no barrier searched for", "eV": {"r²SCAN+rVV10": 1.34, "optB88-vdW": 1.39, "rev-vdW-DF2": 1.16, "RPBE": -0.45}, "agreement": "The slab's 3 methods with dispersion agree on the sign, and span 0.23 eV, or 17% of r²SCAN+rVV10's value. RPBE, without dispersion, has the opposite sign to r²SCAN+rVV10."}], "states": [{"state": "the path's start", "is": "a minimum", "energy_eV": 0.28, "lengths_Å": {"H312–N180": 3.04, "H311–H312": 0.77, "H311–Ti140": 2.14, "N180–Ti139": 1.94}, "bonded_neighbours_Å": {"Ti139": "N180 1.94, N144 2.10, N142 2.13, N145 2.13, N141 2.16, N119 2.33", "Ti140": "N120 2.02, N142 2.12, N158 2.12, N146 2.12, N145 2.13, H311 2.14", "N180": "H190 1.02, C179 1.45, Ti139 1.94", "H311": "H312 0.77, Ti140 2.14", "H312": "H311 0.77"}, "bader_charges_e": {"Ti139": 2.03, "Ti140": 1.83, "N180": -1.21, "H311": -0.07, "H312": 0.05, "sum over the atoms from the gas": -0.02}, "work_function_eV": 2.87, "dipole_e_Å": -0.41}, {"state": "the saddle", "is": "a saddle", "energy_eV": 0.58, "lengths_Å": {"H312–N180": 1.51, "H311–H312": 0.89, "H311–Ti140": 1.98, "N180–Ti139": 2.07}, "angles_deg": {"H311–H312–N180": 162, "Ti139–N180–H312": 95}, "imaginary_wavenumber_per_cm": 617, "bonded_neighbours_Å": {"Ti139": "N180 2.07, N144 2.10, N145 2.12, N142 2.13, N141 2.13, N119 2.21", "Ti140": "H311 1.98, N120 2.06, N146 2.12, N142 2.12, N158 2.12, N145 2.14", "N180": "H190 1.02, C179 1.45, Ti139 2.07", "H311": "H312 0.89, Ti140 1.98", "H312": "H311 0.89"}, "bader_charges_e": {"Ti139": 2.01, "Ti140": 1.87, "N180": -1.2, "H311": -0.36, "H312": 0.28}, "work_function_eV": 2.9, "dipole_e_Å": -0.43}, {"state": "the path's end", "is": "a minimum", "energy_eV": -0.07, "lengths_Å": {"H312–N180": 1.02, "H311–H312": 2.2, "H311–Ti140": 1.78, "N180–Ti139": 2.28}, "bonded_neighbours_Å": {"Ti139": "N119 2.09, N145 2.11, N144 2.11, N142 2.12, N141 2.12, N180 2.28", "Ti140": "H311 1.78, N158 2.12, N146 2.12, N142 2.13, N145 2.14, N120 2.15", "N180": "H190 1.02, H312 1.02, C179 1.47, Ti139 2.28", "H311": "Ti140 1.78", "H312": "N180 1.02"}, "bader_charges_e": {"Ti139": 1.96, "Ti140": 1.9, "N180": -1.14, "H311": -0.52, "H312": 0.41}, "work_function_eV": 2.85, "dipole_e_Å": -0.38}, {"state": "the surface after the step", "is": "a minimum", "lengths_Å": {"H311–Ti140": 1.77}, "bonded_neighbours_Å": {"Ti139": "N119 1.96, N141 2.10, N144 2.10, N145 2.10, N142 2.11", "Ti140": "H311 1.77, N145 2.12, N142 2.13, N146 2.13, N158 2.14, N120 2.18", "H311": "Ti140 1.77"}, "bader_charges_e": {"Ti139": 1.89, "Ti140": 1.91, "H311": -0.51}, "work_function_eV": 2.98, "dipole_e_Å": -0.5}, {"state": "the leaving gas", "is": "a molecule of C₄H₁₁N", "lengths_Å": {"H312–N180": 1.01}, "bonded_neighbours_Å": {"N180": "H312 1.01, H190 1.01, C179 1.46", "H312": "N180 1.01"}, "bader_charges_e": {"N180": -1.04, "H312": 0.34}, "homo_lumo_gap_eV": {"r²SCAN+rVV10": 5.49}}], "vibrations_at_its_top": {"method": "r²SCAN+rVV10, harmonic, with imaginary wavenumbers written as negative", "moving_atoms": "C4H12N", "zero_point_energy_less_the_reactants_eV": 0.14, "wavenumbers_per_cm": [3476, 3098, 3079, 3056, 3036, 3010, 3007, 2995, 2973, 2945, 2238, 1501, 1496, 1491, 1476, 1457, 1416, 1399, 1394, 1377, 1330, 1325, 1290, 1272, 1263, 1230, 1137, 1127, 1095, 1045, 970, 962, 896, 851, 841, 757, 604, 561, 453, 441, 322, 288, 251, 234, 201, 134, 120, 110, 94, 69, -588]}, "positions_Å": {"the saddle": "N119 8.01 4.01 10.27; N120 10.68 5.34 10.23; Ti139 8.04 3.99 12.48; Ti140 10.69 5.34 12.29; N141 6.02 4.68 12.36; N142 8.68 6.02 12.31; N144 7.36 2.00 12.37; N145 10.03 3.31 12.28; N146 12.69 4.66 12.34; N158 11.33 7.36 12.34; C176 8.97 5.52 18.96; C177 9.19 5.23 17.48; C178 7.88 5.31 16.70; C179 8.01 5.39 15.19; N180 8.41 4.18 14.50; H181 8.57 6.53 19.10; H182 8.24 4.83 19.40; H183 9.89 5.44 19.54; H184 9.89 5.95 17.06; H185 9.65 4.24 17.36; H186 7.36 6.21 17.02; H187 7.23 4.47 16.99; H188 7.06 5.75 14.78; H189 8.74 6.17 14.96; H190 8.33 3.35 15.09; H311 10.57 5.13 14.26; H312 9.85 4.62 14.31", "the surface after the step": "N119 8.02 4.01 10.25; N120 10.69 5.34 10.24; Ti139 8.01 4.01 12.22; Ti140 10.68 5.33 12.42; N141 6.03 4.68 12.34; N142 8.66 6.02 12.36; N144 7.36 2.02 12.31; N145 10.00 3.33 12.34; N146 12.70 4.66 12.34; N158 11.37 7.35 12.31; H311 10.70 5.36 14.18"}}, {"sort": "the group's replacement by the co-reactant", "equation": "C₄H₁₀N* + H₂ → BuNH₂ + H* (path 2 of 2)", "reacting_bonds": {"where_the_path's_search_began": "at a Ti atom bonded to six N, for the third molecule that was tried", "bonds_to_form": ["H312–N180"], "bonds_to_break": ["H311–H312"], "pairs_that_the_search_drew_together": ["H311–Ti139"], "bonds_free_to_break_or_stay": ["N180–Ti139"]}, "outcome": "One saddle was found on the path. The product has a lower form, which a learned potential found and DFT relaxed, and the way to it wasn't calculated.", "values": [{"quantity": "barrier, from the bound molecule to the highest saddle", "eV": {"r²SCAN+rVV10": 0.28, "optB88-vdW": 0.3, "rev-vdW-DF2": 0.27, "RPBE": 0.3}, "agreement": "The slab's 3 methods with dispersion span 0.03 eV, or 11% of r²SCAN+rVV10's value."}, {"quantity": "energy of the highest saddle, from the reactants apart", "eV": {"r²SCAN+rVV10": 0.18, "optB88-vdW": 0.26, "rev-vdW-DF2": 0.22, "RPBE": 0.53}, "agreement": "The slab's 3 methods with dispersion agree on the sign, and span 0.08 eV, or 44% of r²SCAN+rVV10's value. RPBE, without dispersion, has the same sign as r²SCAN+rVV10."}, {"quantity": "reaction energy with all the products on the surface, from the reactants apart", "eV": {"r²SCAN+rVV10": -0.38, "optB88-vdW": -0.28, "rev-vdW-DF2": -0.32, "RPBE": -0.05}, "agreement": "The slab's 3 methods with dispersion agree on the sign, and span 0.10 eV, or 26% of r²SCAN+rVV10's value. RPBE, without dispersion, has the same sign as r²SCAN+rVV10."}, {"quantity": "reaction energy with the by-product in the gas, from the reactants apart", "eV": {"r²SCAN+rVV10": 1.57, "optB88-vdW": 1.71, "rev-vdW-DF2": 1.39, "RPBE": -0.35}, "agreement": "The slab's 3 methods with dispersion agree on the sign, and span 0.32 eV, or 20% of r²SCAN+rVV10's value. RPBE, without dispersion, has the opposite sign to r²SCAN+rVV10."}, {"quantity": "the same, with the product in its settled form", "eV": {"r²SCAN+rVV10": 1.19, "optB88-vdW": 1.35, "rev-vdW-DF2": 1.06, "RPBE": -0.48}, "agreement": "The slab's 3 methods with dispersion agree on the sign, and span 0.29 eV, or 24% of r²SCAN+rVV10's value. RPBE, without dispersion, has the opposite sign to r²SCAN+rVV10."}, {"quantity": "desorption energy of the by-product, which includes the surface's relaxation afterwards, with no barrier searched for", "eV": {"r²SCAN+rVV10": 1.95, "optB88-vdW": 1.99, "rev-vdW-DF2": 1.71, "RPBE": -0.3}, "agreement": "The slab's 3 methods with dispersion agree on the sign, and span 0.28 eV, or 14% of r²SCAN+rVV10's value. RPBE, without dispersion, has the opposite sign to r²SCAN+rVV10."}], "states": [{"state": "the saddle", "is": "a saddle", "energy_eV": 0.18, "lengths_Å": {"H312–N180": 1.57, "H311–H312": 0.87, "H311–Ti139": 3.24, "N180–Ti139": 2.03}, "angles_deg": {"H311–H312–N180": 173, "Ti139–N180–H312": 91}, "imaginary_wavenumber_per_cm": 490, "bonded_neighbours_Å": {"Ti139": "N180 2.03, N145 2.09, N144 2.12, N142 2.13, N141 2.14, N119 2.20", "N180": "H190 1.02, C179 1.45, Ti139 2.03", "H311": "H312 0.87, Ti136 1.97", "H312": "H311 0.87"}, "bader_charges_e": {"Ti139": 2.01, "N180": -1.18, "H311": -0.34, "H312": 0.26}, "work_function_eV": 2.89, "dipole_e_Å": -0.43, "other_bonds_since_the_reactants": "Ti136–H311 formed"}, {"state": "the path's end", "is": "a minimum", "energy_eV": -0.38, "lengths_Å": {"H312–N180": 1.03, "H311–H312": 1.75, "H311–Ti139": 3.43, "N180–Ti139": 2.22}, "bonded_neighbours_Å": {"Ti139": "N119 2.08, N145 2.08, N144 2.11, N142 2.12, N141 2.15, N180 2.22", "N180": "H190 1.02, H312 1.03, C179 1.47, Ti139 2.22", "H311": "Ti136 1.79", "H312": "N180 1.03"}, "bader_charges_e": {"Ti139": 1.95, "N180": -1.14, "H311": -0.53, "H312": 0.42}, "work_function_eV": 2.84, "dipole_e_Å": -0.38, "other_bonds_since_the_reactants": "Ti136–H311 formed"}, {"state": "the surface after the step", "is": "a minimum", "lengths_Å": {"H311–Ti139": 3.53}, "bonded_neighbours_Å": {"Ti139": "N119 1.96, N145 2.10, N144 2.10, N142 2.11, N141 2.11", "H311": "Ti136 1.76"}, "bader_charges_e": {"Ti139": 1.89, "H311": -0.51}, "work_function_eV": 3.0, "dipole_e_Å": -0.52, "other_bonds_since_the_reactants": "Ti136–H311 formed"}, {"state": "the settled product", "bonded_neighbours_Å": {"Ti139": "H311 1.77, N141 2.11, N145 2.11, N142 2.11, N144 2.12, N119 2.21", "H311": "Ti139 1.77"}, "bader_charges_e": {"Ti139": 1.94, "H311": -0.52}, "work_function_eV": 2.99, "dipole_e_Å": -0.53}]}], "run_times": ["r²SCAN+rVV10 relaxation, with the learned potential PET-MAD choosing the steps, 8 runs (296 to 312 atoms): 129 to 1,529 s each on 32 vCPUs (AMD EPYC, Intel Xeon).", "r²SCAN+rVV10 single point, with a search for lower electronic states, 14 runs (296 to 312 atoms): 549 to 2,342 s each on 32 vCPUs (AMD EPYC, Intel Xeon).", "r²SCAN+rVV10 relaxation of a molecule in the DFT code, with the learned potential PET-MAD choosing the steps, 3 runs (2 to 16 atoms): 15 to 80 s each on 8 vCPUs (AMD EPYC, Intel Xeon).", "r²SCAN+rVV10 single point of a molecule in the DFT code, with a search for lower electronic states, 3 runs (2 to 16 atoms): 15 to 112 s each on 8 vCPUs (AMD EPYC, Intel Xeon).", "search for the step's paths with the learned potential PET-MAD and D3(BJ) (312 atoms): 7,192 s on 32 vCPUs (Intel Xeon).", "r²SCAN+rVV10 search for saddles and their ends in the DFT code, with the learned potential PET-MAD choosing the steps, 2 runs (312 atoms): 1,603 to 2,535 s each on 32 vCPUs (AMD EPYC).", "anneals by molecular dynamics, and relaxations with a learned potential, and not DFT, 2 runs (296 atoms): 82 to 86 s each on one shared H100.", "rev-vdW-DF2 single point, with a search for lower electronic states, 2 runs (296 to 310 atoms): 315 s each on 32 vCPUs (AMD EPYC).", "optB88-vdW single point, with a search for lower electronic states, 2 runs (296 to 310 atoms): 206 to 598 s each on 32 vCPUs (AMD EPYC, Intel Xeon).", "RPBE single point, with a search for lower electronic states, 2 runs (296 to 310 atoms): 330 to 411 s each on 32 vCPUs (AMD EPYC, Intel Xeon).", "rev-vdW-DF2 single point of a molecule in the DFT code, with a search for lower electronic states, 3 runs (2 to 16 atoms): 9 to 23 s each on 8 vCPUs (AMD EPYC).", "optB88-vdW single point of a molecule in the DFT code, with a search for lower electronic states, 3 runs (2 to 16 atoms): 10 to 25 s each on 8 vCPUs (AMD EPYC).", "RPBE single point of a molecule in the DFT code, with a search for lower electronic states, 3 runs (2 to 16 atoms): 5 to 13 s each on 8 vCPUs (AMD EPYC).", "rev-vdW-DF2 single points on 4 structures in the DFT code, with a search for lower electronic states, 2 runs (312 atoms): 1,559 to 2,675 s each on 32 vCPUs (Intel Xeon).", "optB88-vdW single points on 4 structures in the DFT code, with a search for lower electronic states, 2 runs (312 atoms): 1,360 to 1,362 s each on 32 vCPUs (AMD EPYC, Intel Xeon).", "RPBE single points on 4 structures in the DFT code, with a search for lower electronic states, 2 runs (312 atoms): 1,548 to 3,957 s each on 32 vCPUs (AMD EPYC, Intel Xeon).", "r²SCAN+rVV10 force constants by finite differences in the DFT code, 12 runs (296 to 312 atoms): 730 to 7,918 s each on 32 vCPUs (AMD EPYC, Intel Xeon).", "r²SCAN+rVV10 force constants by finite differences in the DFT code, 2 runs (2 to 16 atoms): 29 to 1,262 s each on 8 vCPUs (AMD EPYC, Intel Xeon)."]}